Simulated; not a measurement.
{"formula": "SrPt2SnSb", "space_group": "P4/nmm", "property": "optical response and colour of a metal", "method": {"name": "r²SCAN", "program": "dft", "known_error": "In our tests on 21 metals, its reflectance near 633 nm missed the measured one by 4 percentage points in the median, but by 19 to 28 in copper, TiN and AuAl₂, and in an earlier test by 38 in VN."}, "notes": ["The spectrum is that of independent particles, without local fields or spin–orbit coupling. The free electrons' damping isn't calculated, but taken as 0.1 eV. The transitions between bands are smeared by 0.1 eV, and their lifetimes, which would smooth peaks and dips, are left out.", "A reflectance is a flat surface's at normal incidence, and the colour is that of its mirror reflection in daylight. They and ε are means over polarisations. The film is free-standing and has that mean ε, and the sunlight is AM1.5G. The sphere is far smaller than the wavelength, and a value for a range is a mean over photon energy. The dip is the lowest clear local minimum from 390 to 750 nm, and its place is only rough.", "The lowest plasmon is taken as the first energy at which ε₁ rises through zero with an ε₂ under 2, or under 5 if that zero is sharp. The strongest peak of energy loss can lie far higher. Over 8 eV ε₁ often grazes zero, so the plasmon can be many eV wide, and another zero could have counted. Its energy hasn't been tested against measurement."], "values": {"unscreened_plasma_energy_of_free_electrons_eV": 4.88, "least_unscreened_plasma_energy_over_polarisations_eV": 4.23, "polarisation_of_plasmon_and_onset": "across c", "lowest_plasmon_eV": 13.17, "interband_onset_eV": null, "reflectance_percent": {"450 nm": 38, "550 nm": 58, "633 nm": 56, "650 nm": 58}, "permittivity_at_633_nm": {"ε1": -4.9, "ε2": 12}, "dip_in_reflectance": {"wavelength_nm": 610, "reflectance_percent": 53}, "interband_ε2": {"0.5 eV": 45, "0.75 eV": 30, "1 eV": 24, "1.25 eV": 18, "1.5 eV": 15, "2 eV": 11, "3 eV": 6.2, "5 eV": 6.5}, "plasmonic_quality_−ε1/ε2_at_633_nm": 0.42, "colour_CIELAB": {"L*": 79, "a*": -8, "b*": 15, "C*": 17}, "sunlight_absorbed_by_an_opaque_piece_percent": 41, "daylight_through_a_10_nm_film_percent": 36, "width_of_hyperbolic_range_eV": 0.0, "absorption_of_a_small_sphere_in_water_um2_per_um3": {"400 to 700 nm": 27, "700 to 1350 nm": 7.3}, "mean_interband_ε2_from_800_to_2500_nm": 25}, "structure": {"origin_choice": 2, "cell": {"a": 4.637, "c": 10.741}, "sites": [["Sr", "2c", 0.25, 0.25, 0.2427], ["Pt", "2a", 0.75, 0.25, 0], ["Pt", "2c", 0.25, 0.25, 0.6279], ["Sn", "2b", 0.75, 0.25, 0.5], ["Sb", "2c", 0.25, 0.25, 0.8731]], "relaxed_in": "r²SCAN", "starting_structure": "a calculated one from the Open Quantum Materials Database"}, "ground_state": {"method": "r²SCAN", "program": "dft", "energy_above_hull_meV_per_atom": 27, "magnetic_order": "none"}, "notes_on_the_results": {"notes": ["The free electrons' plasma energy is 4.88 eV (5.2 across c and 4.2 along c). The plasmon is given for light polarised across c, where the crystal conducts best. That polarisation's ε₁ first rises through zero at 2.02 eV, but with an ε₂ of 12 that is too damped to count as a plasmon. The lowest zero that is sharp, or has little loss, is the plasmon at 13.17 eV. By axis, the lowest plasmons are: none under 8 eV (a zero at 2.02 eV is too damped) across c and 2.74 eV along c.", "For light polarised across c, the ε₂ of the transitions between bands is already over 1 at 0.3 eV, the lowest energy that is looked at, so no onset is given. A clear window, in which it stays under 1 just above the plasmon, is looked for only where the plasmon lies under 5 eV.", "At 633 nm, by axis, ε is −2.2 + 13i across c and −10 + 10i along c. Depending on the polarisation, it reflects 50% across c and 69% along c, a contrast of 19 points.", "Between 0.5 and 5 eV, a small sphere of it in water absorbs with its most prominent peak at 2.57 eV, where its cross-section for each volume is 44 μm² per μm³ and ε is −2.6 + 3.0i for the polarisation that absorbs most. The sphere's plasmon needs ε₁ near −3.5 and a small ε₂.", "From 6.69 eV to 7.84 eV, ε₁ is negative for one polarisation and positive for another, and that is the widest of several such stretches. But to count as hyperbolic it has to be larger in size than ε₂ in both, and no such range is 0.05 eV wide. Within that stretch it comes nearest at 7.66 eV, where ε is −0.74 + 5.5i across c and 0.78 + 5.7i along c."]}, "run_times": {"this_property": ["r²SCAN single point with independent-particle optics (10 atoms, 256 k-points, 128-point k-mesh for the optics, 173 bands, k·p interpolation between the k-points): 3.4 min on 4 vCPUs (Intel Xeon)."]}}